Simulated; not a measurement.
{"formula": "Hf3Pd2Al7", "space_group": "R-3m", "property": "plasma frequency and Fermi velocity", "method": {"name": "r²SCAN", "program": "The DFT code and BoltzTraP2 26.3.1", "known_error": "In our tests on 28 metals, its plasma frequencies missed the measured ones by 13% in the median and were mostly too high, most of all in the magnets Fe and FeSn, at 1.7 and 2.6 times the measured."}, "notes": ["BoltzTraP2 interpolated the bands from 132 irreducible k-points. The sums over the Fermi surface are at 300 K, without spin–orbit coupling. The plasma frequency is Drude's, unscreened. All electrons are taken to have one mean free path λ, which isn't calculated. Correlations that make electrons heavier are left out."], "values": {"plasma_frequency_eV": 3.18, "rms_fermi_velocity_1e5_m_per_s": 4.84, "resistivity_times_mean_free_path_1e-16_ohm_m2": 25.8, "lowest_plasma_frequency_eV": 3.01, "highest_plasma_frequency_eV": 3.25, "resistivity_times_mean_free_path_along_best_axis_1e-16_ohm_m2": 25.5, "resistivity_times_mean_free_path_along_worst_axis_1e-16_ohm_m2": 26.5}, "structure": {"cell": {"a": 5.255, "c": 24.907}, "sites": [["Hf", "3a", 0, 0, 0], ["Hf", "6c", 0, 0, 0.1445], ["Pd", "6c", 0, 0, 0.3343], ["Al", "3b", 0, 0, 0.5], ["Al", "18h", 0.1636, 0.8364, 0.2505]], "relaxed_in": "r²SCAN", "starting_structure": "a calculated one from the Alexandria database"}, "ground_state": {"method": "r²SCAN", "program": "dft", "energy_above_hull_meV_per_atom": 32, "magnetic_order": "none"}, "notes_on_the_results": {"notes": ["The plasma frequency is 3.25 eV in the ab plane and 3.01 along c, with a root mean square of 3.18. On their own k-mesh, these sums have 0.27 states per eV and atom at the Fermi level.", "The resistivity times λ is 25.5 × 10⁻¹⁶ Ω m² in the ab plane and 26.5 along c, with a harmonic mean of 25.8."]}, "run_times": {"this_property": ["r²SCAN single point with band energies (12 atoms, 256 k-points, bands at 48 k-points): 12 s on 4 vCPUs (AMD EPYC).", "r²SCAN single point with band energies, 2 runs (12 atoms, 256 k-points): 8 s (bands at 132 k-points) and 14 s (bands at 320 k-points) on 16 vCPUs.", "BoltzTraP2, band interpolation and Boltzmann transport, 2 runs (12 atoms, 4 bands): 4 s (48 irreducible k-points) and 4 s (132 irreducible k-points) on 4 vCPUs (AMD EPYC).", "Together these used 7.2 vCPU-minutes."]}}